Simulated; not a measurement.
{"formula": "CuInO3", "space_group": "R3m", "property": "magnetic ground state among collinear orders", "method": {"name": "r²SCAN", "program": "dft", "known_error": "On oxides and halides that come out as metals without a U in our tests, it told rightly whether a magnet has a net moment or is an antiferromagnet in 25 of 44, and gave moments to 32 of 38 that have no magnetic order. Its competing phases and elements may have used one too. Put on one zero, their energies agreed within 0.13 meV per atom in nine of ten, but about one magnetic run in fifty ended in another state."}, "caution": "Some of these results are doubtful; see the notes after them.", "values": {"magnetic_order": "none", "kind_of_order_is_decided_in_this_method": true, "net_moment_μB_per_formula_unit": 0.0}, "structure": {"cell": {"a": 3.403, "c": 16.849}, "sites": [["Cu", "3a", 0, 0, 0], ["In", "3a", 0, 0, 0.4954], ["O", "3a", 0, 0, 0.1089], ["O", "3a", 0, 0, 0.3392], ["O", "3a", 0, 0, 0.8906]], "relaxed_in": "r²SCAN", "starting_structure": "a calculated one from the Alexandria database"}, "ground_state": {"method": "r²SCAN", "program": "dft", "energy_above_hull_meV_per_atom": 85}, "notes_on_the_results": {"notes": ["No lower state came from starting with parallel or opposed spins. The first, coarse run had moments, which died in the relaxation.", "By the formula's charges, there are holes on its Cu or its anions, which r²SCAN may spread too far. So the real crystal may have moments or a gap, as most other salts with such holes do in our calculations."]}}